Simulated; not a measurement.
{"formula": "Ba2Cu2S3", "space_group": "C2/m", "property": "effective masses", "method": {"name": "r²SCAN+rVV10 without spin–orbit coupling or phonons, as the bare bands' conductivity masses, averaged over each edge's carriers at 300 K", "program": "The DFT code and BoltzTraP2 26.3.1"}, "notes": ["A carrier's mass is the harmonic mean over directions.", "The distance to the next band is the least at one k-point, among the states within 0.1 eV of the edge.", "Coordinates of k are in the reciprocal axes of the conventional cell.", "The remaining notes are on the crystal's structure and ground state.", "r²SCAN+rVV10 puts Cu's and Ag's filled d levels too high, so such a compound's gap is typically 0.6 to 1.1 eV too narrow, and can close."], "caution": "Some of these results are doubtful; see the notes after them.", "values": {"electron_mass_mₑ": 0.44, "electron_masses_by_direction_mₑ": {"at 18° from the normal to the ab plane": 0.37, "along b": 0.42, "at 18° from a": 0.58}, "electron_density_of_states_mass_mₑ": 0.69, "effective_density_of_conduction_states_at_300_K_per_cm3": 1.5e+19, "conduction_bottom_at": "near k = (1, 0.39, 0)", "distance_to_the_next_conduction_band_eV": 1.77, "hole_mass_mₑ": 1.4, "hole_masses_by_direction_mₑ": {"at 8° from a": 0.95, "along b": 1.0, "at 8° from the normal to the ab plane": 7.7}, "hole_density_of_states_mass_mₑ": 1.8, "effective_density_of_valence_states_at_300_K_per_cm3": 6e+19, "valence_top_at": "zone-boundary point k = (0, 0, 0.5)", "distance_to_the_next_valence_band_eV": 0.05}, "structure": {"cell": {"a": 13.72, "b": 4.12, "c": 6.376, "beta": 99.47}, "sites": [["Ba", "4i", 0.3552, 0, 0.7706], ["Cu", "4i", 0.1124, 0, 0.7707], ["S", "2a", 0, 0, 0], ["S", "4i", 0.3255, 0, 0.2758]], "relaxed_in": "r²SCAN+rVV10", "starting_structure": "a calculated one from the Alexandria database"}, "ground_state": {"method": "r²SCAN+rVV10", "program": "dft", "energy_above_hull_meV_per_atom": 83, "magnetic_order": "none"}, "notes_on_the_results": {"notes": ["The gap of these bands, 0.65 eV, is well under HSE06's with spin–orbit coupling, 1.49, so their edges may be other states than the real ones, or have other shapes."], "on_the_method": {"known_error": "These bands' gap is far from HSE06's, which our tests don't cover, and a light band's mass can then be off by a factor of two or more."}}, "run_times": {"this_property": ["r²SCAN+rVV10 single point with band energies, 5 runs (7 atoms, 128 k-points): from 8 s (bands at 82 k-points) to 13 s (bands at 287 k-points) on 16 vCPUs (AMD EPYC), summing to 49 s.", "r²SCAN+rVV10 single point with band energies (7 atoms, 128 k-points, bands at 1 k-point): 11 s on 4 vCPUs (AMD EPYC).", "BoltzTraP2, band interpolation and Boltzmann transport (7 atoms, 3 bands, 585 irreducible k-points): 6 s on 4 vCPUs (AMD EPYC).", "Together these used 14 vCPU-minutes."]}}